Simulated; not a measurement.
{"step": "CH3C(C)C(C)CHCHCC* → CH2C(C)C(C)CHCHCC* + H*", "face": "Ru(0001)", "about": "Part of a network of reactions for the thermal atomic layer deposition of Ru on itself. The slab was cut from the crystal at rev-vdW-DF2's lattice (a = 2.711, c = 4.276 Å), and is 6.4 Å thick, with its lowest 50% of atoms held. In rev-vdW-DF2's tests of this slab with Cl, CO and an adatom, a finer k-mesh than the energies' moved an energy of adsorption by up to 0.01 eV (0.5%), a wider cell (where the site was the same) by 0.01 eV (0.6%), and more held layers by 0.07 eV (3.3%), where the percentages are of those energies' mean size.", "method": "Plane-wave PAW DFT in our DFT code. rev-vdW-DF2 made the structures and vibrations, from starts that learned potentials proposed, and r²SCAN+rVV10, optB88-vdW and RPBE are single points on those structures. optB88-vdW is close kin to rev-vdW-DF2, so their agreement shows little, and RPBE has no dispersion, so it binds large fragments too weakly. A star marks what is adsorbed. Each fragment is alone in its cell on a clean face, where a film that grows is crowded and rough. Energies are electronic, with no zero-point energy unless they say so. The slab is Ru64, with its lowest 32 atoms held, in a cell of 1.02 nm² by 25 Å, with a dipole correction. Its k-mesh is 2×2 shifted for structures and 3×3 shifted for energies, which are extrapolated from a Gaussian smearing of 0.2 eV. Each energy had a search for lower electronic states. rev-vdW-DF2's also tested for a magnet, and the other methods have spin only where it found one. Wavenumbers are with the slab held still, so by the reduced mass the stretch of a bond to one of its atoms is too low, by up to about half where that atom is much the lighter. Reactants and products are each at their lowest found, and apart, from runs that aren't among those timed here. Atoms count as bonded within 1.22 times the sum of their covalent radii plus 0.1 Å, and hollows of different stacking aren't told apart.", "search": "The learned potential PET-MAD began 18 scans and 40 guesses with the bonds half made, and refined the lowest, which it also tried at 24 other places. Another learned potential climbed from 32 copies of the lowest tops. DFT tried 3 of the lowest paths, and a lower one may exist. Moves between sites and conformers are taken to be faster than the step. One calculator jumped between all these structures, which is the likely cause of any warning on its trajectory's energy.", "known_errors": ["Against 15 barriers of small molecules on Ru, Rh, Ir and NiAl, derived from measurements (three are those of functionals that match molecular beams, one of them RPBE), the mean absolute error was 0.41 eV (46% of the mean size) in rev-vdW-DF2, 0.50 (55%) in r²SCAN+rVV10, 0.35 (39%) in optB88-vdW and 0.16 (18%) in RPBE. On average rev-vdW-DF2 put the 7 from the gas 0.56 eV (77%) too low, the 5 splittings on the surface 0.29 eV (31%) too low and the 3 recombinations 0.28 eV (22%) too high. In rev-vdW-DF2, 29 differences between them of over 0.2 eV (0.87 on average) were 58% off, and 86% had the right sign. So rev-vdW-DF2 missed our pass mark (0.2 eV and 25%, with differences under 50% off and 85% right in sign). RPBE met it. Trends between faces are barely tested. No measured case had a halogen, a precursor or a large ligand, or was on Mo or a silicide.", "A random 162 steps were searched again on PET-MAD alone, about three times as hard and from another seed. In rev-vdW-DF2 its top was over 0.1 eV lower (about 14% of a typical barrier) in 24, and that much higher in 11. Only 10 of the lower ones were converged saddles that lead to the products, and those were at most 0.5 eV lower.", "As a test of the program alone, VASP made r²SCAN+rVV10 single points on the same structures for 1099 steps of smaller fragments without spin. Its barriers differed from our DFT code's by a mean 0.004 eV (0.6% of their mean size), and by at most 0.03."], "outcome": "The top is a saddle that was converged on DFT's forces, with a negative curvature along its mode. DFT relaxations from its two sides gave the structures before and after it. Those could stop at 0.05 eV/Å, so either may be a shelf and no true minimum.", "top_above_the_reactants_eV": {"rev-vdW-DF2": 0.79, "r²SCAN+rVV10": 0.75, "optB88-vdW": 0.89, "RPBE": 1.01, "range": "0.26 eV, 30% of their mean size (0.14 eV without RPBE)"}, "reaction_energy_eV": {"rev-vdW-DF2": -0.12, "r²SCAN+rVV10": -0.25, "optB88-vdW": 0.0, "RPBE": 0.16, "range": "0.41 eV, 309% of their mean size (0.25 eV without RPBE)", "signs": "differ, but only by RPBE's"}, "rates": {"about": "By transition-state theory, at kT/h over the highest in free energy of the top and the two sides, with no tunnelling, diffusion or count of equivalent paths. Where two fragments meet, a constant is per site, and is to be multiplied by both coverages. The adsorbate's atoms vibrate harmonically on a rigid slab, with imaginary modes and those under 50 cm⁻¹ raised to that, which understates the entropy of what is loosely bound.", "°C": [200, 300, 400], "forward": {"rev-vdW-DF2_zero_point_change_to_the_top_eV": -0.16, "rev-vdW-DF2_prefactor_over_the_top_at_300_°C_per_s": "3.9e+12", "log10_rate_constant_per_s": {"rev-vdW-DF2": [5.8, 7.0, 7.9], "r²SCAN+rVV10": [6.2, 7.4, 8.2], "optB88-vdW": [4.8, 6.2, 7.2], "RPBE": [3.6, 5.2, 6.3], "range": [2.6, 2.2, 1.9], "range_without_RPBE": [1.4, 1.2, 1.0]}}, "backward": {"rev-vdW-DF2_zero_point_change_to_the_top_eV": -0.03, "rev-vdW-DF2_prefactor_over_the_top_at_300_°C_per_s": "1.6e+13", "log10_rate_constant_per_s": {"rev-vdW-DF2": [3.7, 5.4, 6.6], "r²SCAN+rVV10": [2.8, 4.7, 6.0], "optB88-vdW": [4.0, 5.6, 6.8], "RPBE": [4.5, 6.1, 7.2], "range": [1.7, 1.4, 1.2], "range_without_RPBE": [1.2, 0.9, 0.8]}}}, "in_rev-vdW-DF2": {"apart": {"CH3C(C)C(C)CHCHCC*": "C to 3 Ru (×3); C to 2 Ru; C to 1 Ru (×2)", "CH2C(C)C(C)CHCHCC*": "C to 3 Ru (×3); C to 2 Ru; C to 1 Ru (×3)", "H*": "H to 3 Ru"}, "along_the_path": {"before": {"eV_against_the_top_on_the_structures_mesh": -0.83, "parting_C11–H14_Å": 1.1, "bonded": "C to 3 Ru (×3); C to 2 Ru; C to 1 Ru (×2)"}, "top": {"eV_against_the_top_on_the_structures_mesh": 0.0, "parting_C11–H14_Å": 1.45, "bonded": "C to 3 Ru (×3); C to 2 Ru; C to 1 Ru (×3); H to 2 Ru"}, "after": {"eV_against_the_top_on_the_structures_mesh": -0.38, "parting_C11–H14_Å": 2.27, "bonded": "C to 3 Ru (×3); C to 2 Ru; C to 1 Ru (×3); H to 3 Ru"}}, "at_the_top": {"bonds_to_the_slab_Å": {"C1–Ru(s)": [1.92, 2.19, 2.22], "C2–Ru(s)": [2.23, 2.26], "C7–Ru(s)": [2.32], "C8–Ru(s)": [2.0, 2.01, 2.07], "C9–Ru(s)": [2.2], "C10–Ru(s)": [1.98, 1.99, 2.14], "C11–Ru(s)": [2.37], "H14–Ru(s)": [1.8, 2.02]}, "own_bonds_Å": {"C1–C2": 1.35, "C2–C3": 1.44, "C3–C5": 1.35, "C5–C7": 1.46, "C7–C8": 1.44, "C7–C9": 1.48, "C9–C10": 1.45, "C9–C11": 1.45}, "bader_charge_e": -1.7, "bader_charges_e": {"C1": -0.46, "C2": -0.28, "C3": 0.04, "C5": -0.0, "C7": -0.06, "C8": -0.48, "C9": -0.05, "C10": -0.48, "C11": -0.09}, "work_function_eV": {"clean": 5.3, "with_it": 4.42}, "d_band_centre_of_the_bonded_atoms_when_clean_eV": -1.46, "largest_move_of_a_slab_atom_Å": 0.23, "wavenumbers_cm-1": "721i 127 174 221 237 266 272 288 298 324 360 375 397 465 479 533 583 590 611 635 714 754 838 898 910 962 1014 1056 1067 1168 1237 1265 1290 1359 1400 1423 1525 1564 3002 3036 3054 3092", "structure_Å": "C1 0.00 0.00 1.43; C2 1.13 -0.61 1.85; C3 1.74 -0.92 3.11; H4 1.25 -0.50 3.99; C5 2.88 -1.64 3.27; H6 3.32 -1.71 4.27; C7 3.57 -2.35 2.20; C8 2.99 -3.31 1.29; C9 5.05 -2.40 2.15; C10 5.62 -3.44 1.30; C11 5.91 -1.31 2.55; H12 5.43 -0.50 3.12; H13 6.92 -1.56 2.87; H14 6.25 -0.41 1.46; Ru(s) 0.25 -1.70 0.08; Ru(s) -1.14 0.69 0.04; Ru(s) 1.64 0.63 0.07; Ru(s) 2.99 -1.64 0.07; Ru(s) 1.56 -4.05 0.11; Ru(s) 4.29 -4.14 0.01; Ru(s) 5.71 -1.59 0.21; Ru(s) 7.08 -4.06 0.10; Ru(s) 7.04 0.72 -0.01"}}, "run_times": ["a search for a fragment's poses with the learned potential PET-MAD (78 atoms): 957 s on 16 vCPUs (AMD EPYC).", "a search for a step's saddles with the learned potential PET-MAD (78 atoms): 517 s on 16 vCPUs (AMD EPYC).", "rev-vdW-DF2 search for a saddle and its ends in our DFT code, with the learned potential PET-MAD choosing the steps (78 atoms): 1,282 s on 16 vCPUs (AMD EPYC).", "rev-vdW-DF2 relaxation of a slab in our DFT code (64 atoms): 29 s on 16 vCPUs (AMD EPYC).", "rev-vdW-DF2 single point on a slab in our DFT code, with a search for lower electronic states, 3 runs (64 to 78 atoms): 18 to 366 s each on 16 vCPUs (AMD EPYC).", "r²SCAN+rVV10 single point on a slab in our DFT code, with a search for lower electronic states, 2 runs (64 to 78 atoms): 115 to 189 s each on 16 vCPUs (AMD EPYC).", "optB88-vdW single point on a slab in our DFT code, with a search for lower electronic states, 2 runs (64 to 78 atoms): 35 to 85 s each on 16 vCPUs (AMD EPYC).", "RPBE single point on a slab in our DFT code, with a search for lower electronic states, 2 runs (64 to 78 atoms): 31 to 64 s each on 16 vCPUs (AMD EPYC).", "searches for saddles and their ends with a learned potential, and not DFT (78 atoms): 12 s on one shared H100.", "rev-vdW-DF2 force constants of an adsorbate by finite differences in our DFT code, 3 runs (78 atoms): 567 to 619 s each on 16 vCPUs (AMD EPYC)."]}